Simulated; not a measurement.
{"formula": "NaYTiO4", "space_group": "Pbcm", "property": "Bader charges", "method": {"name": "r²SCAN, with Bader's analysis of the density", "program": "our DFT code", "known_error": "In our tests on over 100 crystals, our DFT code's and VASP's mean charges of an element differed by 0.01 e in the median, and by about 0.3 e at most, in perchlorates, where our DFT code's match a calculation with all the electrons."}, "notes": ["Sites are numbered by element in the order of the structure's list, and are given only where an element's atoms differ by 0.05 e or more.", "A Bader charge is not an oxidation state: in a salt it's usually smaller, and in an alloy it also counts how the atoms share the space.", "Our own script averages the atoms' charges, and gives any maximum of the density on a bond between two like atoms of a non-metal or metalloid to those atoms.", "The remaining notes are on the crystal's structure and ground state.", "The gap in r²SCAN is typically 20 to 30% too narrow, by our tests."], "values": {"mean_charges_e": {"Na": 0.89, "Y": 2.22, "Ti": 2.28, "O": -1.35}, "charges_of_unlike_sites_e": {"O1": -1.34, "O2": -1.35, "O3": -1.25, "O4": -1.46}, "mean_basin_volumes_Å3": {"Na": 9.0, "Y": 12.3, "Ti": 7.0, "O": 14.7}}, "structure": {"cell": {"a": 12.363, "b": 5.375, "c": 5.243}, "sites": [["Na", "4d", 0.0865, 0.0033, 0.25], ["Y", "4d", 0.3937, 0.0248, 0.25], ["Ti", "4d", 0.2366, 0.5089, 0.25], ["O", "4c", 0.2566, 0.25, 0], ["O", "4c", 0.7113, 0.25, 0], ["O", "4d", 0.0969, 0.5482, 0.25], ["O", "4d", 0.4355, 0.4305, 0.25]], "relaxed_in": "r²SCAN", "starting_structure": "a calculated one from the Materials Project"}, "ground_state": {"method": "r²SCAN", "program": "our DFT code", "energy_above_hull_meV_per_atom": 21, "magnetic_order": "none"}, "run_times": {"this_property": ["Our DFT code, r²SCAN single point with Bader charges (28 atoms, 100 k-points): 9 s on 16 vCPUs (AMD EPYC)."]}}